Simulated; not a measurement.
{"formula": "Bi3SbO7", "space_group": "P-1", "property": "point defect", "of": {"defect": "F on O's site", "site": ["O", "2i", 0.4703, 0.3775, 0.1839]}, "method": {"name": "r²SCAN supercell at one k-point, searched from several starting structures in PBEsol, corrected for its size, and set against HSE06's band edges", "program": "VASP 6.6.1, with our DFT code for the band edges and the permittivity, and pydefect 0.10.1 for the correction"}, "notes": ["The remaining notes are on the crystal's structure and ground state.", "With spin–orbit coupling a gap in r²SCAN is usually too narrow, so it needn't be nearer the real one than the gap without."], "structure": {"cell": {"a": 6.643, "b": 7.032, "c": 7.62, "alpha": 73.5, "beta": 89.24, "gamma": 75.84}, "sites": [["Bi", "2i", 0.2611, 0.543, 0.3678], ["Bi", "2i", 0.2647, 0.4962, 0.8777], ["Bi", "2i", 0.4883, 0.009, 0.2557], ["Sb", "1a", 0, 0, 0], ["Sb", "1b", 0, 0, 0.5], ["O", "2i", 0.0942, 0.9279, 0.2687], ["O", "2i", 0.1118, 0.7026, 0.6189], ["O", "2i", 0.1141, 0.7017, 0.0355], ["O", "2i", 0.2738, 0.0576, 0.524], ["O", "2i", 0.2741, 0.0499, 0.9424], ["O", "2i", 0.4703, 0.3775, 0.1839], ["O", "2i", 0.4722, 0.3381, 0.6371]], "relaxed_in": "r²SCAN", "starting_structure": "a measured one from the Crystallography Open Database"}, "values": {"host_band_gap_eV": 3.53, "stable_charges": [1, -1], "transition_levels": [{"charges": "+1/-1", "above_valence_band_eV": 2.92, "below_conduction_band_eV": 0.61}], "formation_energy_with_fermi_level_at_valence_band_top_eV": {"+1": -1.81, "0": 1.69, "-1": 4.03}, "formation_energy_with_fermi_level_in_mid_gap_eV": -0.05, "growth_for_these_energies": {"favours_the_defect": "most", "chemical_potentials_from_elements_at_0_K_eV": {"F": -3.65, "O": -2.19}, "in_equilibrium_with": ["elemental Bi", "solid BiSbO₄ from the Materials Project", "solid BiOF from the Materials Project"]}}, "ground_state": {"method": "r²SCAN", "program": "our DFT code", "energy_above_hull_meV_per_atom": 0, "magnetic_order": "none"}, "notes_on_the_results": {"notes": ["Charges from +1 to −1 were calculated, in a supercell of 66 atoms whose images lie 10.0 Å apart. There, at one mean-value k-point, away from Γ, VASP relaxed 14 defect structures with PBEsol, and then, with r²SCAN, the best at each charge that the defect held. A relaxation stops, often at its first step in the second functional, once it is predicted to gain under 4 meV more in the first or 8 meV in the second, and that gain is counted. One that runs out of steps may have up to 50 meV left. The size correction (after Kumagai and Oba) uses a static permittivity of 18 to 54 by axis. Of three sites it is on the one that is lowest at a charge of +1, by 0.18 and 0.71 eV in PBEsol. Its other charges were started only there, and on another site its levels may differ. Of the seven sites that O has, only three were calculated.", "Aligned by the mean electrostatic potential, HSE06's valence-band top lies 0.51 eV below r²SCAN's, and its conduction-band bottom 0.22 eV above r²SCAN's, whose gap is 2.80 eV with the supercell's settings. These values leave out spin–orbit coupling, which narrows the ground state's gap by 0.25 eV. Unless it is said below, a deep level stays put while those edges move, so its depth changes by that edge's shift.", "The level (+1/−1) takes more than one electron at once (negative U), and there the charge 0 lies 0.59 eV higher.", "At a charge of +1, it has 4 Bi at 2.36 to 2.60 Å and 2 O at 2.81 to 2.86 Å, where O had 4 Bi at 2.15 to 2.53 Å and 2 O at 2.83 Å. At a charge of −1, it has 4 Bi at 2.50 to 2.64 Å and 6 O at 2.60 to 2.96 Å, where O had 4 Bi at 2.15 to 2.53 Å (of which 1 Bi is now 4.06 Å away), and lies 2.2 Å off the site.", "F₂ and O₂ are taken as no richer than at 1000 K and 1 bar, and all else is at 0 K. With the Fermi level less than 1.81 eV above the valence-band top its energy is below zero, so it would form until it had pushed the Fermi level back.", "At a charge of −1 it has moved so far that it is really an interstitial beside a vacancy. Only the nearest neighbours are listed, so longer bonds may be left out. In such a compound of Bi, HSE06's gap may be too wide as well as too narrow, and the levels' depths err with it. The edges' error also passes into the formation energies of charged states, and of those with a shallow or localised carrier.", "The remaining notes are on the crystal's structure and ground state.", "Without spin–orbit coupling, a wide gap in r²SCAN of an oxide of Bi is typically within about 10% of the measured edge of absorption."], "on_the_method": {"known_error": "Twenty donors' levels were 0.15 eV from measured ones on average, but the seven deeper than 0.1 eV were 0.4 off and the worst 1.4; formation energies were 0.5 eV off for Schottky and Frenkel pairs, nearly all in halides, and a like calculation of neutral oxygen vacancies was 0.8 eV off."}}, "run_times": {"this_property": ["Our DFT code, r²SCAN single point (22 atoms, 36 k-points): 13 s on 4 vCPUs (Intel Xeon 6975P-C).", "Our DFT code, HSE06 single point with band energies (22 atoms, 36 k-points, bands at 3 k-points): 4.4 min on 16 vCPUs (AMD EPYC).", "Our DFT code, r²SCAN single point with band energies (22 atoms, 60 k-points, bands at 4 k-points): 10 s on 16 vCPUs (AMD EPYC).", "Our DFT code, r²SCAN DFPT Γ-point phonons, permittivity and Born charges with their ground state (22 atoms, 48 k-points, further k-points of its own for the field's response): 2.1 min on 16 vCPUs (AMD EPYC).", "pydefect, finite-size charge corrections, 13 runs: 2 to 3 s each on 4 vCPUs (AMD EPYC), summing to 31 s.", "Its runs, timed or not, include those on the perfect crystal, and any on an element, but not those behind its hull of competing phases."]}}